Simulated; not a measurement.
{"formula": "C12H10BiI3N2", "space_group": "P-1", "property": "Bader charges", "method": {"name": "r²SCAN+rVV10, with Bader's analysis of the density", "program": "our DFT code", "known_error": "In our tests on over 100 crystals, our DFT code's and VASP's mean charges of an element differed by 0.01 e in the median, and by about 0.3 e at most, in perchlorates, where our DFT code's match a calculation with all the electrons."}, "notes": ["Sites are numbered by element in the order of the structure's list, and are given only where an element's atoms differ by 0.05 e or more.", "A Bader charge is not an oxidation state: in a salt it's usually smaller, and in an alloy it also counts how the atoms share the space.", "Our own script averages the atoms' charges, and gives any maximum of the density on a bond between two like atoms of a non-metal or metalloid to those atoms.", "The values leave out spin–orbit coupling.", "The remaining notes are on the crystal's structure and ground state.", "Without spin–orbit coupling, the gap in r²SCAN+rVV10 of a compound of Pb, Bi or Po can be far wider than the real one, as it is in PbTe and Bi₂Te₃.", "With spin–orbit coupling a gap in r²SCAN+rVV10 is usually too narrow, so it needn't be nearer the real one than the gap without."], "caution": "The crystal's structure or ground state is in some doubt; see the notes after the results.", "structure": {"cell": {"a": 8.984, "b": 9.62, "c": 10.696, "alpha": 66.94, "beta": 85.01, "gamma": 78.1}, "sites": [["N", "2i", 0.1226, 0.0969, 0.2276], ["N", "2i", 0.2093, 0.2665, 0.79], ["H", "2i", 0.0597, 0.7667, 0.7188], ["H", "2i", 0.0507, 0.343, 0.9118], ["H", "2i", 0.0909, 0.4197, 0.2854], ["H", "2i", 0.1983, 0.5252, 0.9308], ["H", "2i", 0.3188, 0.972, 0.1791], ["H", "2i", 0.3269, 0.4925, 0.2763], ["H", "2i", 0.3813, 0.2045, 0.6698], ["H", "2i", 0.4111, 0.6521, 0.8653], ["H", "2i", 0.4838, 0.1496, 0.1733], ["H", "2i", 0.4566, 0.624, 0.3198], ["C", "2i", 0.0604, 0.2206, 0.2554], ["C", "2i", 0.1449, 0.3249, 0.2565], ["C", "2i", 0.1604, 0.3546, 0.8616], ["C", "2i", 0.2433, 0.4557, 0.8722], ["C", "2i", 0.2722, 0.0745, 0.1993], ["C", "2i", 0.3005, 0.3044, 0.2256], ["C", "2i", 0.3455, 0.2764, 0.7279], ["C", "2i", 0.3637, 0.175, 0.1956], ["C", "2i", 0.385, 0.4679, 0.8072], ["C", "2i", 0.3871, 0.4134, 0.231], ["C", "2i", 0.4357, 0.3733, 0.7344], ["C", "2i", 0.47, 0.5768, 0.8158], ["Bi", "2i", 0.0363, 0.0948, 0.7638], ["I", "2i", 0.1534, 0.6573, 0.4554], ["I", "2i", 0.2083, 0.8196, 0.0196], ["I", "2i", 0.263, 0.9922, 0.5897]], "relaxed_in": "r²SCAN+rVV10", "starting_structure": "a measured one from the Crystallography Open Database"}, "values": {"mean_charges_e": {"N": -1.36, "H": 0.08, "C": 0.16, "Bi": 1.38, "I": -0.49}, "charges_of_unlike_sites_e": {"C1": 0.52, "C2": -0.02, "C3": 0.52, "C4": -0.02, "C5": 0.51, "C6": 0.01, "C7": 0.51, "C8": -0.01, "C9": 0.01, "C10": -0.03, "C11": -0.02, "C12": -0.03, "I1": -0.49, "I2": -0.53, "I3": -0.44}, "mean_basin_volumes_Å3": {"N": 14.7, "H": 6.3, "C": 10.9, "Bi": 23.5, "I": 50.9}}, "ground_state": {"method": "r²SCAN+rVV10", "program": "our DFT code", "energy_above_hull_meV_per_atom": 204, "magnetic_order": "none"}, "notes_on_the_results": {"notes": ["The basins leave out 4% of the cell, where the density is under 0.001 electrons per bohr³.", "The remaining notes are on the crystal's structure and ground state.", "The ground state's band edges weren't searched for again with spin–orbit coupling, so its gap with that may be too wide."]}, "run_times": {"this_property": ["Our DFT code, r²SCAN+rVV10 single point with Bader charges (56 atoms, 60 k-points): 45 s on 16 vCPUs (AMD EPYC)."]}}